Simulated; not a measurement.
{"formula": "LuCd", "space_group": "Pm-3m", "property": "phonon-limited electrical resistivity", "method": {"name": "Harmonic phonons and their coupling to the electrons by linear response in r²SCAN, without spin–orbit coupling, and then the Boltzmann equation, whose result our own script scales to the converged plasma energy", "program": "dft", "known_error": "In our tests it gave 0.35 to 1.6 times the measured resistivities of 37 compounds, and typically 0.85 times."}, "notes": ["The mesh of phonons stands for a supercell 13 Å wide. The electrons' smearing of 0.4 eV, with which the phonons were calculated, can hide a weak charge-density wave. For the sums over the Fermi surface, the phonons and their coupling were interpolated onto a much denser mesh.", "The wire is a square one along an edge of the cubic cell, whose walls scatter every electron diffusely. Wires in other directions may differ: in our two tests on cubic metals, they gave up to 7% more in NiAl, and about twice as much in ReO₃.", "In our tests on 20 superconductors, λ in r²SCAN was typically 1.5 times the value inferred from experiment."], "caution": "Some of these results are doubtful; see the notes after them.", "structure": {"cell": {"a": 3.643}, "sites": [["Lu", "1a", 0, 0, 0], ["Cd", "1b", 0.5, 0.5, 0.5]], "relaxed_in": "r²SCAN", "starting_structure": "a calculated one from the Materials Project"}, "values": {"resistivity_300K_microohm_cm": 15, "resistivity_rise_300K_percent_per_K": 0.34, "resistivity_77K_microohm_cm": 3.2, "resistivity_of_8nm_wire_along_best_of_three_axes_300K_microohm_cm": 25, "current_weighted_mean_free_path_300K_nm": 8.0, "drude_lifetime_300K_fs": 12, "electronic_thermal_conductivity_by_wiedemann_franz_300K_W_per_m_K": 47, "plasma_energy_eV": 5.1, "root_mean_square_fermi_speed_1e6_m_per_s": 0.64, "states_of_both_spins_at_fermi_level_per_eV_per_atom": 0.59, "electron_phonon_coupling_lambda": 0.29, "transport_electron_phonon_coupling": 0.35, "phonon_energy_below_which_half_of_the_transport_coupling_lies_meV": 12, "phonon_energy_below_which_half_of_the_resistivity_at_77K_lies_meV": 10}, "ground_state": {"method": "r²SCAN", "program": "dft", "energy_above_hull_meV_per_atom": 0, "magnetic_order": "none"}, "notes_on_the_results": {"notes": ["In μΩ cm, the resistivity is 1207 times the transport coupling, λ_tr, over the square of the plasma energy in eV, times 0.98 for how fully 300 K excites the phonons, and times 0.98 for the rest: the current favours the states that scatter least, and the bands change within kT of the Fermi level. The rise with temperature and the value at 77 K are by Ziman's formula, which at 77 K lay 10 to 80% above the full Boltzmann equation in our tests.", "The mean free path isn't scaled to the converged plasma energy, and its convergence with the mesh for the Fermi surface wasn't checked. With an eighth of the points on the mesh for the Fermi surface, the resistivity comes out 2% lower, and the wire's differs by 2%. The full mesh's density of states is within 3% of the converged one. The phonons' own mesh wasn't refined."]}, "run_times": {"this_property": ["r²SCAN single point (2 atoms, 256 k-points): 3 s on 4 vCPUs (AMD EPYC).", "r²SCAN relaxation, 2 runs (2 atoms, 2 steps): 7 s (2,048 k-points) and 7 s (4,394 k-points) on 4 vCPUs.", "r²SCAN DFPT electron–phonon coupling with its ground state, Boltzmann resistivity and Eliashberg equations (2 atoms, 864 k-points, 32-point q-mesh, 16,384-point fine k- and q-mesh): 4.6 min on 16 vCPUs (Intel Xeon).", "Together these used 74 vCPU-minutes."]}}